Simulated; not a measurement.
{"formula": "BaYCo2O5", "space_group": "P1", "property": "electric field gradients and quadrupole couplings", "method": {"name": "r²SCAN+U (U = 2.3 eV on Co)", "program": "dft", "known_error": "In our tests on 74 crystals, none a known magnet or with a U, 83 quadrupole couplings lay typically 10% from the measured ones, but small ones can be far off, and in four salts with nearly degenerate d orbitals Fe's Mössbauer splittings were mostly 1.6 to 3 times too large."}, "notes": ["The gradients are for atoms at rest. Vzz is the tensor's principal value of largest size. A coupling is the size of eQVzz/h, for the isotope's tabulated quadrupole moment Q (Stone, IAEA, INDC(NDS)-0833, 2021). A site's number counts its element's sites in the structure's order.", "The gradients are those of the magnetic state, whose order, uneven filling of the orbitals or slight distortion can give a site a gradient or an asymmetry that the structure's symmetry forbids. Where it makes a site's atoms differ, the largest is given. An NQR line leaves out the hyperfine field of that order, which would split it.", "The remaining notes are on the crystal's structure and ground state.", "A real form can lie above another if it is made at high pressure or temperature. DFT can also misrank two forms, as r²SCAN puts rutile above anatase, and hcp Co above bcc.", "r²SCAN+U can choose the wrong magnetic order, or give one to a crystal that really has none.", "With a U, an order of the d orbitals can distort a crystal far more than it really does."], "caution": "Some of these results are doubtful; see the notes after them.", "values": {"sites": {"Ba1": {"Vzz_1e21_V_per_m2": 7.87, "asymmetry": 0.24, "isotope": "137Ba", "quadrupole_coupling_size_MHz": 44.9, "highest_NQR_line_MHz": 22.7}, "Ba2": {"Vzz_1e21_V_per_m2": 7.66, "asymmetry": 0.27, "isotope": "137Ba", "quadrupole_coupling_size_MHz": 43.7, "highest_NQR_line_MHz": 22.1}, "Y1": {"Vzz_1e21_V_per_m2": -1.26, "asymmetry": 0.29}, "Y2": {"Vzz_1e21_V_per_m2": -1.15, "asymmetry": 0.53}, "Co1": {"Vzz_1e21_V_per_m2": -9.53, "asymmetry": 0.31, "Vzz_axis": "at 56° to its shortest bond (to O)", "isotope": "59Co", "quadrupole_coupling_size_MHz": 96.7, "highest_NQR_line_MHz": 20.5}, "Co2": {"Vzz_1e21_V_per_m2": 18.4, "asymmetry": 0.19, "Vzz_axis": "along b (towards a neighbouring O)", "isotope": "59Co", "quadrupole_coupling_size_MHz": 187, "highest_NQR_line_MHz": 40.0}, "Co3": {"Vzz_1e21_V_per_m2": 7.72, "asymmetry": 0.39, "Vzz_axis": "at 71° to its shortest bond (to O)", "isotope": "59Co", "quadrupole_coupling_size_MHz": 78.4, "highest_NQR_line_MHz": 16.5}, "Co4": {"Vzz_1e21_V_per_m2": 8.54, "asymmetry": 0.08, "Vzz_axis": "at 73° to its shortest bond (to O)", "isotope": "59Co", "quadrupole_coupling_size_MHz": 86.7, "highest_NQR_line_MHz": 18.6}, "O1": {"Vzz_1e21_V_per_m2": 6.66, "asymmetry": 0.05, "isotope": "17O", "quadrupole_coupling_size_MHz": 4.12, "highest_NQR_line_MHz": 1.24}, "O2": {"Vzz_1e21_V_per_m2": 7.76, "asymmetry": 0.25, "isotope": "17O", "quadrupole_coupling_size_MHz": 4.8, "highest_NQR_line_MHz": 1.42}, "O3": {"Vzz_1e21_V_per_m2": 7.34, "asymmetry": 0.6, "isotope": "17O", "quadrupole_coupling_size_MHz": 4.54, "highest_NQR_line_MHz": 1.28}, "O4": {"Vzz_1e21_V_per_m2": 7.8, "asymmetry": 0.16, "isotope": "17O", "quadrupole_coupling_size_MHz": 4.83, "highest_NQR_line_MHz": 1.44}, "O5": {"Vzz_1e21_V_per_m2": 7.24, "asymmetry": 0.62, "isotope": "17O", "quadrupole_coupling_size_MHz": 4.48, "highest_NQR_line_MHz": 1.26}, "O6": {"Vzz_1e21_V_per_m2": 6.79, "asymmetry": 0.05, "isotope": "17O", "quadrupole_coupling_size_MHz": 4.2, "highest_NQR_line_MHz": 1.26}, "O7": {"Vzz_1e21_V_per_m2": 7.98, "asymmetry": 0.29, "isotope": "17O", "quadrupole_coupling_size_MHz": 4.94, "highest_NQR_line_MHz": 1.46}, "O8": {"Vzz_1e21_V_per_m2": 6.6, "asymmetry": 0.93, "isotope": "17O", "quadrupole_coupling_size_MHz": 4.09, "highest_NQR_line_MHz": 1.09}, "O9": {"Vzz_1e21_V_per_m2": 7.76, "asymmetry": 0.31, "isotope": "17O", "quadrupole_coupling_size_MHz": 4.8, "highest_NQR_line_MHz": 1.41}, "O10": {"Vzz_1e21_V_per_m2": 7.92, "asymmetry": 0.18, "isotope": "17O", "quadrupole_coupling_size_MHz": 4.9, "highest_NQR_line_MHz": 1.46}}}, "structure": {"cell": {"a": 3.903, "b": 7.496, "c": 7.796, "alpha": 89.95, "beta": 89.97, "gamma": 89.89}, "sites": [["Ba", "1a", 0, 0, 0], ["Ba", "1a", 0.0002, 0.0073, 0.4812], ["Y", "1a", 0.9968, 0.509, 0.4912], ["Y", "1a", 0.9981, 0.5087, 0.9909], ["Co", "1a", 0.4921, 0.7408, 0.7401], ["Co", "1a", 0.4979, 0.2564, 0.7413], ["Co", "1a", 0.5003, 0.2772, 0.2392], ["Co", "1a", 0.5017, 0.7428, 0.242], ["O", "1a", 0.496, 0.0104, 0.2414], ["O", "1a", 0.4975, 0.6983, 0.4925], ["O", "1a", 0.4979, 0.3242, 0.497], ["O", "1a", 0.4979, 0.7012, 0.9889], ["O", "1a", 0.4987, 0.327, 0.986], ["O", "1a", 0.5043, 0.0184, 0.7421], ["O", "1a", 0.9965, 0.3211, 0.241], ["O", "1a", 0.9985, 0.3238, 0.7412], ["O", "1a", 0.9979, 0.6949, 0.2409], ["O", "1a", 0.9993, 0.7011, 0.7403]], "relaxed_in": "r²SCAN+U (U = 2.3 eV on Co)", "starting_structure": "a measured one from the Crystallography Open Database"}, "ground_state": {"method": "r²SCAN+U", "program": "dft", "energy_above_hull_meV_per_atom": 33, "magnetic_order": "ferrimagnetic"}, "notes_on_the_results": {"notes": ["By Löwdin's projections, Co1's d orbitals hold 7.21 electrons, and dxy + dx²−y² − (dxz + dyz)/2 − dz² is −0.53, with z along the axis of Vzz; Co2's d orbitals hold 6.98 electrons, and dxy + dx²−y² − (dxz + dyz)/2 − dz² is +0.60, with z along the axis of Vzz; Co4's d orbitals hold 7.22 electrons, and dxy + dx²−y² − (dxz + dyz)/2 − dz² is +0.22, with z along the axis of Vzz. These counts move charge from anions to cations, so they compare only between sites with like neighbours, and to about 0.03 electron. A positive imbalance makes Vzz more positive, but uneven p orbitals, which aren't counted, often outweigh it.", "At Ba1, Ba2, Y1, Y2, O1, O2, O3, O4, O5, O6, O7, O8, O9 and O10, a coarser mesh of k-points may change the gradient by up to a quarter, or by 0.04 × 10²¹ V/m² where it is small.", "Where the asymmetry is near 1, Vzz's sign and axis say little.", "The remaining notes are on the crystal's structure and ground state.", "The crystal's structure is within 0.1 Å of space group Pm.", "The crystal's relaxation began in space group Pmma with 18 atoms in the primitive cell, and didn't keep that symmetry.", "Another structure of this formula, one from the Materials Project in space group Pmc2_1, lies 6 meV per atom below the crystal.", "The electrons with a U may settle in several states, and this is the lowest that a search found in this cell.", "The crystal comes out as a metal with its U, which suits insulators: a U favours moments, and an order of charges or orbitals that would open a gap can be missed."]}, "run_times": {"this_property": ["r²SCAN+U single point with electric field gradients, 2 runs (18 atoms, spin-polarised): 3.5 min (400 k-points) and 6.6 min (768 k-points) on 16 vCPUs (AMD EPYC).", "r²SCAN+U single point (18 atoms, 400 k-points, spin-polarised): 5.1 min on 16 vCPUs (AMD EPYC).", "Together these used 4.0 vCPU-hours."]}}